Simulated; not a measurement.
{"formula": "Ba3(AsO4)2", "space_group": "R-3m", "property": "band gap under pressure", "method": {"name": "r²SCAN, from cells of slightly less and more volume with the shape and atoms relaxed, at 0 K", "program": "dft", "known_error": "In our tests of r²SCAN on nine mostly stiff crystals without moments, the gap's dE/d ln V was on average 1.0 eV from the measured one and its dE/dP 7 meV per GPa, though a soft crystal's error per GPa can be many times that."}, "notes": ["The remaining notes are on the crystal's structure and ground state.", "The gap in r²SCAN is typically 20 to 30% too narrow, by our tests."], "structure": {"cell": {"a": 5.783, "c": 21.291}, "sites": [["Ba", "3a", 0, 0, 0], ["Ba", "6c", 0, 0, 0.2061], ["As", "6c", 0, 0, 0.4071], ["O", "6c", 0, 0, 0.3279], ["O", "18h", 0.1595, 0.8405, 0.5659]], "relaxed_in": "r²SCAN", "starting_structure": "a measured one from the Crystallography Open Database"}, "values": {"gap_slope_with_pressure_meV_per_GPa": 68.0, "gap_slope_with_log_volume_eV": -5.25, "least_direct_gap_slope_with_log_volume_eV": -4.77, "hydrostatic_bulk_modulus_GPa": 77.2}, "ground_state": {"method": "r²SCAN", "program": "dft", "energy_above_hull_meV_per_atom": 0, "band_gap_eV": 5.17, "magnetic_order": "none"}, "notes_on_the_results": {"notes": ["With 2% less and more volume (steps of 0.02 in ln V), and the shape and atoms relaxed, the pressure changes by +1.63 and −1.46 GPa, which is a bulk modulus of 77.2 GPa. Each 1% of volume changes a by 0.38% and c by 0.24%.", "The r²SCAN gap changes by +107 meV when squeezed and by −103 meV when stretched, so dE/d ln V is −5.25 eV and dE/dP is 68.0 meV per GPa.", "The least direct gap changes by +96 meV when squeezed and by −95 meV when stretched, so its dE/d ln V is −4.77 eV and its dE/dP is 61.9 meV per GPa."]}, "run_times": {"this_property": ["r²SCAN relaxation in a fixed cell, 3 runs (13 atoms, 196 k-points): from 10 s (2 steps) to 26 s (5 steps) on 4 vCPUs, summing to 56 s.", "r²SCAN relaxation in a fixed cell, 2 runs (13 atoms, 196 k-points): 6 s (3 steps) and 8 s (4 steps) on 16 vCPUs.", "r²SCAN single point with band energies, 3 runs (13 atoms, bands at 26 k-points): from 9 s (50 k-points) to 11 s (4×4×4 k-mesh) on 4 vCPUs (AMD EPYC), summing to 30 s.", "Together these used 9.5 vCPU-minutes."]}}